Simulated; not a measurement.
{"formula": "HgS", "space_group": "F-43m", "property": "doping limits", "method": {"name": "r²SCAN+rVV10 supercells of the charged native defects, at one k-point, corrected for their size, and set against HSE06's band edges", "program": "VASP 6.6.1, with our DFT code for the band edges and the permittivity, and pydefect 0.10.1 for the correction", "known_error": "Where two crystals' limits differed by 0.75 eV or more, the one with the lower value had reached the higher measured carrier density in 26 of 26 p-type pairs, mostly against three oxides, and 36 of 47 n-type ones, and in wide gaps the limits can be too hopeful by 0.7 eV or more."}, "notes": ["A limit is the Fermi level at which the first of these native defects costs nothing, and says nothing of whether a dopant dissolves or is shallow.", "The remaining notes are on the crystal's structure and ground state.", "A real form can lie above another if it is made at high pressure or temperature. DFT can also misrank two forms, as r²SCAN puts rutile above anatase, and hcp Co above bcc."], "caution": "The crystal's structure or ground state is in some doubt; see the notes after the results.", "values": {"host_band_gap_eV": 0.39, "p_type_limit_above_valence_band_eV": null, "n_type_limit_below_conduction_band_eV": -1.0, "growth_for_these_limits": "the best for each doping"}, "structure": {"cell": {"a": 5.895}, "sites": [["Hg", "4a", 0, 0, 0], ["S", "4c", 0.25, 0.25, 0.25]], "relaxed_in": "r²SCAN+rVV10", "starting_structure": "a measured one from the Crystallography Open Database"}, "ground_state": {"method": "r²SCAN+rVV10", "program": "our DFT code", "energy_above_hull_meV_per_atom": 42, "magnetic_order": "none"}, "notes_on_the_results": {"notes": ["The limits are from vacancies of Hg and S; interstitial Hg and S; the antisites S on Hg and Hg on S. Net charges are in brackets, with any spin. With its electrons paired, each is taken at its usual charges, or, if it has none, at growing charges of both signs, up to one that is too great for it, and beyond 4 only as far as its ions' full charges lead. Unpaired electrons are tried where one of those states has a level for them. A listed state needn't be the defect's stable one anywhere in the gap, and at a high charge may include carriers that the host traps beside it. The supercell has 54 atoms, and its images lie 12.5 Å apart. There, at one mean-value k-point, away from Γ, VASP relaxed 23 defect structures with PBEsol, and then, with r²SCAN+rVV10, each defect's best at each charge that it held. A relaxation stops, often at its first step in the second functional, once it is predicted to gain under 4 meV more in the first or 8 meV in the second, and that gain is counted. One that runs out of steps may have up to 50 meV left. The size correction (after Kumagai and Oba) uses a static permittivity of 18.9, from our DFT code's perturbation theory with r²SCAN. That functional gives this crystal next to no gap, so the permittivity is a rough one, from a coarse k-mesh that avoids the points of high symmetry, and with the response to a field in HSE06.", "Aligned by the mean electrostatic potential, HSE06's valence-band top lies 0.32 eV below r²SCAN+rVV10's, and its conduction-band bottom 0.07 eV above r²SCAN+rVV10's, whose gap is 0.00 eV with the supercell's settings. Since its bands meet or nearly do, r²SCAN+rVV10's edges needn't be the same states as HSE06's, so whatever rests on them is rough. Spin–orbit coupling is left out, and may narrow that gap by up to a few tenths of an eV. The chemical potentials are bounded by the crystal's competing phases, calculated in our DFT code with r²SCAN+rVV10 at 0 K. Any lower form of its own formula is ignored.", "p-type limit: not settled, since the whole cell rearranged around interstitial Hg (2+), which might pin first. The structures that did settle put it at −0.09 eV or more, counted from the valence-band top into the gap. Only with the Fermi level at that value would Hg on S (2+) cost nothing. This is with chemical potentials, counted from the elements at 0 K, of −0.40 eV for Hg and 0.00 eV for S, in equilibrium with elemental S.", "In that growth, with the Fermi level at the valence-band top, the formation energies, in the order in which the donors would pin it, are 0.18 eV for Hg on S (2+), 0.22 eV for the S vacancy (2+), 0.79 eV for S on Hg (2+) and 0.99 eV for S on Hg (+, spin 1/2). Hg on S (2+) has 4 Hg at 3.03 to 3.10 Å, where S had 4 Hg at 2.55 Å.", "n-type limit: −1.00 eV, counted from the conduction-band bottom into the gap, and so inside the band. Only with the Fermi level there would the Hg vacancy (2−) cost nothing. This is in the growth that favours n-type doping most, with chemical potentials, counted from the elements at 0 K, of 0.00 eV for Hg and −0.40 eV for S, in equilibrium with elemental Hg.", "In that growth, with the Fermi level at the conduction-band bottom, the formation energies, in the order in which the acceptors would pin it, are 2.00 eV for the Hg vacancy (2−), 2.54 eV for the S vacancy (2−), 5.09 eV for interstitial S (2−) and 4.16 eV for interstitial S (−, spin 1/2). Where a defect costs more at a greater charge, by these energies it never takes that charge with the Fermi level in the gap. Around the Hg vacancy (2−), its 4 nearest S (at first 2.55 Å away) move about 0.3 Å inwards.", "S on Hg (4+), S on Hg (3+), Hg on S (4+) and Hg on S (3+) are left out, since each doesn't hold that charge here, and takes electrons from the valence band or from distant atoms. The S vacancy (−), Hg on S (2−) and Hg on S (−) are left out, since each doesn't hold that charge here, and gives electrons to the conduction band or to distant atoms. Whether a defect holds a charge was tested only in PBEsol or r²SCAN, so a state that is left out might be held with the Fermi level between r²SCAN's band edge and HSE06's. The n-type limit lies beyond r²SCAN's own band edge, so such a state could pin the Fermi level sooner. Far inside a band, a charge state that wasn't calculated can form first. So may one that the defect doesn't hold at the band's edge. Such a limit can therefore be too hopeful, by up to about 1 eV.", "The remaining notes are on the crystal's structure and ground state.", "The crystal lies 42 meV per atom above another structure of this formula, a measured one (COD 9012082) in space group P3_221.", "The ground state's bands, in r²SCAN+rVV10, touch or overlap only slightly, and that functional can close a real gap."]}, "run_times": {"this_property": ["Our DFT code, r²SCAN single point, 2 runs (2 atoms): 3 s (6×6×6 k-mesh) and 6 s (16×16×16 k-mesh) on 4 vCPUs (AMD EPYC).", "Our DFT code, r²SCAN single point with band energies, 4 runs (2 atoms): from 3 s (1,024 k-points, bands at 2 k-points) to 8 s (1,024 k-points, bands at 413 k-points) on 4 vCPUs (AMD EPYC), summing to 21 s.", "Our DFT code, HSE06 single point (2 atoms, 7×7×7 k-mesh): 6 s on 16 vCPUs (AMD EPYC).", "Our DFT code, HSE06 single point with band energies, 2 runs (2 atoms, 7×7×7 k-mesh, bands at 2 k-points): 10 to 11 s each on 16 vCPUs (AMD EPYC).", "Our DFT code, r²SCAN DFPT permittivity and Born charges with their ground state, stopped by an error (2 atoms, 6×6×6 k-mesh): 4 s on 16 vCPUs (AMD EPYC).", "Our DFT code, HSE06 DFPT permittivity and Born charges with their ground state (2 atoms, 6×6×6 k-mesh): 3.8 min on 16 vCPUs (AMD EPYC).", "Our DFT code, r²SCAN DFPT Γ-point phonons with their ground state (2 atoms, 6×6×6 k-mesh): 19 s on 4 vCPUs (AMD EPYC).", "pydefect, finite-size charge corrections, 32 runs: 2 to 3 s each on 4 vCPUs, summing to 88 s.", "Its runs, timed or not, include those on the perfect crystal, and any on an element, but not those behind its hull of competing phases."]}}